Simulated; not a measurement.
{"formula": "TaNi6Cu", "space_group": "P-6m2", "property": "Bader charges", "method": {"name": "r²SCAN, with Bader's analysis of the density", "program": "our DFT code", "known_error": "In our tests on over 100 crystals, our DFT code's and VASP's mean charges of an element differed by 0.01 e in the median, and by about 0.3 e at most, in perchlorates, where our DFT code's match a calculation with all the electrons."}, "notes": ["A Bader charge is not an oxidation state: in a salt it's usually smaller, and in an alloy it also counts how the atoms share the space.", "Our own script averages the atoms' charges, and gives any maximum of the density on a bond between two like atoms of a non-metal or metalloid to those atoms.", "Electrons between the atoms, as in an electride, count as an atom's unless the density has a maximum there.", "The values leave out spin–orbit coupling."], "values": {"mean_charges_e": {"Ta": 1.29, "Ni": -0.24, "Cu": 0.13}, "mean_basin_volumes_Å3": {"Ta": 12.4, "Ni": 11.3, "Cu": 10.7}}, "structure": {"cell": {"a": 5.082, "c": 4.065}, "sites": [["Ta", "1a", 0, 0, 0], ["Ni", "3j", 0.4996, 0.5004, 0], ["Ni", "3k", 0.8273, 0.1727, 0.5], ["Cu", "1d", "1/3", "2/3", 0.5]], "relaxed_in": "r²SCAN", "starting_structure": "a calculated one from the Alexandria database"}, "ground_state": {"method": "r²SCAN", "program": "our DFT code", "energy_above_hull_meV_per_atom": 70, "magnetic_order": "none"}, "run_times": {"this_property": ["Our DFT code, r²SCAN single point with Bader charges (8 atoms, 1,200 k-points): 52 s on 4 vCPUs (Intel Xeon)."]}}